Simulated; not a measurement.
{"formula": "Ag6Cu3F14", "space_group": "P1", "property": "a calculation that gave no result", "of": {"calculation": "a calculation of field gradients", "settings": {"element": "Cu", "spin_orbit": false}}, "method": {"name": "a calculation of field gradients, for the crystal as relaxed in r²SCAN+U (U = 3 eV on Cu)", "program": "dft"}, "notes": ["The remaining notes are on the crystal's structure and ground state.", "r²SCAN+U can choose the wrong magnetic order, or give one to a crystal that really has none.", "With a U, an order of the d orbitals can distort a crystal far more than it really does."], "caution": "The crystal's structure or ground state is in some doubt; see the notes after the results.", "structure": {"cell": {"a": 5.38, "b": 7.723, "c": 8.264, "alpha": 65.7, "beta": 89.7, "gamma": 88.37}, "sites": [["Ag", "1a", 0, 0, 0], ["Ag", "1a", 0.006, 0.4601, 0.5929], ["Ag", "1a", 0.018, 0.058, 0.4406], ["Ag", "1a", 0.4003, 0.2378, 0.0256], ["Ag", "1a", 0.5185, 0.5019, 0.2601], ["Ag", "1a", 0.5567, 0.6542, 0.769], ["Cu", "1a", 0.0205, 0.5868, 0.0282], ["Cu", "1a", 0.5469, 0.0926, 0.7011], ["Cu", "1a", 0.5574, 0.8384, 0.37], ["F", "1a", 0.1641, 0.5124, 0.854], ["F", "1a", 0.209, 0.3319, 0.2676], ["F", "1a", 0.2227, 0.1903, 0.7234], ["F", "1a", 0.2607, 0.9421, 0.2433], ["F", "1a", 0.3139, 0.7165, 0.0346], ["F", "1a", 0.4007, 0.9552, 0.5801], ["F", "1a", 0.4137, 0.6021, 0.5047], ["F", "1a", 0.6958, 0.2317, 0.8151], ["F", "1a", 0.7251, 0.0587, 0.2257], ["F", "1a", 0.7363, 0.2909, 0.466], ["F", "1a", 0.7399, 0.4511, 0.0242], ["F", "1a", 0.8165, 0.9047, 0.7806], ["F", "1a", 0.8498, 0.6765, 0.1883], ["F", "1a", 0.8576, 0.7534, 0.5114]], "relaxed_in": "r²SCAN+U (U = 3 eV on Cu)", "starting_structure": "a calculated one from the Alexandria database"}, "ground_state": {"method": "r²SCAN+U", "program": "dft", "energy_above_hull_meV_per_atom": 47, "magnetic_order": "ferromagnetic", "kind_of_order_is_decided_in_this_method": false}, "notes_on_the_results": {"notes": ["The electrons settled in another state when they were calculated again.", "The remaining notes are on the crystal's structure and ground state.", "The crystal's relaxation began in space group P3 with 23 atoms in the primitive cell, and didn't keep that symmetry.", "The magnetic order is undecided, since the lowest states are too close to rank with confidence.", "The crystal comes out as a metal with its U, which suits insulators: a U favours moments, and an order of charges or orbitals that would open a gap can be missed."]}, "run_times": {"this_calculation": ["r²SCAN+U single point with electric field gradients, 2 runs (23 atoms, 672 k-points, spin-polarised): 7.5 to 7.9 min each on 32 vCPUs (AMD EPYC).", "r²SCAN+U single point with electric field gradients, 3 runs (23 atoms, 300 k-points, spin-polarised): 4.9 to 6.3 min each on 16 vCPUs (AMD EPYC), summing to 17 min.", "Together these used 13 vCPU-hours."]}}